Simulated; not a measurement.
{"formula": "Fe", "space_group": "P6_3/mmc", "property": "orbital make-up of the electronic states", "method": {"name": "r²SCAN, with Löwdin's projections of the states", "program": "our DFT code", "known_error": "In our tests on 61 crystals, our DFT code and VASP agreed within 0.05 eV on a centre and 1 point on a share nine times in ten, but another choice of orbitals often changes a share by 10 to 60% of itself, and typically moves a centre by 0.1 eV, or by 0.3 for an early metal's d and 0.7 for a metal's p."}, "notes": ["Our DFT code projects the states on free atoms' orbitals, made orthogonal by Löwdin's method, and our own script averages over energy, so counts and shares are approximate.", "A shell's centre is the mean energy of the middle 80% of its filled states, over all its element's atoms, and its marks are the means around their 10% and 90% points. Its count includes its share of the bonds, so a formally empty shell has one too.", "Energies are from the Fermi level, and states are counted down to −12 eV. A shell may have gaps between its marks, so its centre is a mean and needn't be a level. Weight in a distant band can pull a mark far out, and the centre too.", "Densities of states are of both spins, and are converged to about 5%, except beside narrow peaks and in dips. Those at the Fermi level are averaged over about 0.1 eV, so beside a steep edge they take in its tail.", "The rest of the states lies in shells that aren't named, such as most elements' outer s, or in no orbital, as between the atoms. Most metals' empty p shells aren't projected on, so their neighbours' counts and shares take in part of that weight.", "The remaining notes are on the crystal's structure and ground state.", "A crystal with this formula and space group has been made, but this one began from another, predicted structure, and needn't have the same arrangement of atoms.", "r²SCAN can give a metal moments that are too large, or that the real one lacks, and can choose the wrong order."], "caution": "The crystal's structure or ground state is in some doubt; see the notes after the results.", "values": {"filled_shells": {"Fe 3d": {"electrons_per_atom": 6.7, "centre_eV": -2.86, "lower_mark_eV": -4.9, "upper_mark_eV": -1.0}}, "states_at_the_fermi_level_per_eV_per_atom": 0.76, "mean_states_per_eV_per_atom_in_ranges_from_the_fermi_level": {"−1.5 to 0 eV": 0.8, "−0.3 to 0 eV": 0.69, "0 to 0.3 eV": 1.13, "0 to 1.5 eV": 0.89}, "shares_at_the_fermi_level_percent": {"Fe 3d": 82, "the rest": 18}, "states_at_the_fermi_level_per_eV_per_atom_of_its_element": {"Fe 3d": 0.62}}, "structure": {"cell": {"a": 2.564, "c": 8.562}, "sites": [["Fe", "2a", 0, 0, 0], ["Fe", "2c", "1/3", "2/3", 0.25]], "relaxed_in": "r²SCAN", "starting_structure": "a calculated one from the Alexandria database"}, "ground_state": {"method": "r²SCAN", "program": "our DFT code", "energy_above_hull_meV_per_atom": 131, "magnetic_order": "ferromagnetic"}, "notes_on_the_results": {"notes": ["Within 1.5 eV of the Fermi level the density of states, per eV and atom and averaged over about 0.1 eV, is highest (2.13) at the lower end of that range. Within 1.5 eV of the Fermi level it is lowest (0.51) at −1.15 eV.", "The remaining notes are on the crystal's structure and ground state.", "Another structure of this formula, a measured one (COD 9006587) in space group Im-3m, lies 131 meV per atom below the crystal."]}, "run_times": {"this_property": ["Our DFT code, r²SCAN single point with density of states (4 atoms, 1,024 k-points, 6,728-point k-mesh for the density of states, spin-polarised): 36 s on 4 vCPUs (AMD EPYC)."]}}